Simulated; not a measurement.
{"step": "CHCCCCH* → CHCCC* + CH*", "face": "Mo(110)", "about": "Part of a network of reactions for the thermal atomic layer deposition of Mo on itself. The slab was cut from the crystal at rev-vdW-DF2's lattice (a = 3.149 Å), and is 6.7 Å thick, with its lowest 50% of atoms held. In rev-vdW-DF2's tests of this slab with Cl, CO and an adatom, a finer k-mesh than the energies' moved an energy of adsorption by up to 0.03 eV (1.5%), a wider cell (where the site was the same) by 0.02 eV (0.8%), and more held layers by 0.02 eV (0.9%), where the percentages are of those energies' mean size. ", "method": "Plane-wave PAW DFT in our DFT code. rev-vdW-DF2 made the structures and vibrations, from starts that learned potentials proposed, and r²SCAN+rVV10, optB88-vdW and RPBE are single points on those structures. optB88-vdW is close kin to rev-vdW-DF2, so their agreement shows little, and RPBE has no dispersion, so it binds large fragments too weakly. A star marks what is adsorbed. Each fragment is alone in its cell on a clean face, where a film that grows is crowded and rough. Energies are electronic, with no zero-point energy unless they say so. The slab is Mo64, with its lowest 32 atoms held, in a cell of 1.12 nm² by 22.5 Å, with a dipole correction. Its k-mesh is 2×2 shifted for structures and 3×3 for energies, which are extrapolated from a Gaussian smearing of 0.2 eV. Each energy had a search for lower electronic states. rev-vdW-DF2's also tested for a magnet, and the other methods have spin only where it found one. Wavenumbers are with the slab held still, so by the reduced mass the stretch of a bond to one of its atoms is too low, by up to about half where that atom is much the lighter. Reactants and products are each at their lowest found, and apart, from runs that aren't among those timed here. Atoms count as bonded within 1.22 times the sum of their covalent radii plus 0.1 Å, and hollows of different stacking aren't told apart.", "search": "The learned potential PET-MAD began 18 scans and 40 guesses with the bonds half made, and refined the lowest, which it also tried at 24 other places. Another learned potential climbed from 32 copies of the lowest tops. DFT tried 1 of the lowest paths, and a lower one may exist. Moves between sites and conformers are taken to be faster than the step. One calculator jumped between all these structures, which is the likely cause of any warning on its trajectory's energy.", "known_errors": ["Against 15 barriers of small molecules on Ru, Rh, Ir and NiAl, derived from measurements (three are those of functionals that match molecular beams, one of them RPBE), the mean absolute error was 0.41 eV (46% of the mean size) in rev-vdW-DF2, 0.50 (55%) in r²SCAN+rVV10, 0.35 (39%) in optB88-vdW and 0.16 (18%) in RPBE. On average rev-vdW-DF2 put the 7 from the gas 0.56 eV (77%) too low, the 5 splittings on the surface 0.29 eV (31%) too low and the 3 recombinations 0.28 eV (22%) too high. In rev-vdW-DF2, 29 differences between them of over 0.2 eV (0.87 on average) were 58% off, and 86% had the right sign. So rev-vdW-DF2 missed our pass mark (0.2 eV and 25%, with differences under 50% off and 85% right in sign). RPBE met it. Trends between faces are barely tested. No measured case had a halogen, a precursor or a large ligand, or was on Mo or a silicide.", "A random 162 steps were searched again on PET-MAD alone, about three times as hard and from another seed. In rev-vdW-DF2 its top was over 0.1 eV lower (about 14% of a typical barrier) in 24, and that much higher in 11. Only 10 of the lower ones were converged saddles that lead to the products, and those were at most 0.5 eV lower.", "As a test of the program alone, VASP made r²SCAN+rVV10 single points on the same structures for 1099 steps of smaller fragments without spin. Its barriers differed from our DFT code's by a mean 0.004 eV (0.6% of their mean size), and by at most 0.03."], "outcome": "The top is a saddle that was converged on DFT's forces, with a negative curvature along its mode. DFT relaxations from its two sides gave the structures before and after it. Those could stop at 0.05 eV/Å, so either may be a shelf and no true minimum.", "top_above_the_reactants_eV": {"rev-vdW-DF2": 0.53, "r²SCAN+rVV10": 0.53, "optB88-vdW": 0.51, "RPBE": 0.52, "range": "0.02 eV, 4% of their mean size (0.02 eV without RPBE)"}, "reaction_energy_eV": {"rev-vdW-DF2": -0.7, "r²SCAN+rVV10": -0.81, "optB88-vdW": -0.76, "RPBE": -0.75, "range": "0.11 eV, 15% of their mean size (0.11 eV without RPBE)", "signs": "agree"}, "rates": {"about": "By transition-state theory, at kT/h over the highest in free energy of the top and the two sides, with no tunnelling, diffusion or count of equivalent paths. Where two fragments meet, a constant is per site, and is to be multiplied by both coverages. The adsorbate's atoms vibrate harmonically on a rigid slab, with imaginary modes and those under 50 cm⁻¹ raised to that, which understates the entropy of what is loosely bound.", "°C": [200, 300, 400], "forward": {"rev-vdW-DF2_zero_point_change_to_the_top_eV": -0.06, "rev-vdW-DF2_prefactor_over_the_top_at_300_°C_per_s": "1.2e+13", "log10_rate_constant_per_s": {"rev-vdW-DF2": [8.0, 9.0, 9.6], "r²SCAN+rVV10": [8.1, 9.0, 9.7], "optB88-vdW": [8.2, 9.1, 9.7], "RPBE": [8.1, 9.0, 9.7], "range": [0.2, 0.1, 0.1], "range_without_RPBE": [0.2, 0.1, 0.1]}}, "backward": {"rev-vdW-DF2_zero_point_change_to_the_top_eV": -0.01, "rev-vdW-DF2_prefactor_over_the_top_at_300_°C_per_s": "6.1e+12", "log10_rate_constant_per_s": {"rev-vdW-DF2": [-0.2, 2.0, 3.7], "r²SCAN+rVV10": [-1.4, 1.1, 2.8], "optB88-vdW": [-0.7, 1.7, 3.3], "RPBE": [-0.7, 1.7, 3.4], "range": [1.2, 0.9, 0.9], "range_without_RPBE": [1.2, 0.9, 0.9]}}}, "in_rev-vdW-DF2": {"apart": {"CHCCCCH*": "C to 3 Mo (×5)", "CH*": "C to 4 Mo", "CHCCC*": "C to 3 Mo (×4)"}, "along_the_path": {"before": {"eV_against_the_top_on_the_structures_mesh": -0.57, "parting_C5–C6_Å": 1.47, "bonded": "C to 3 Mo (×5)"}, "top": {"eV_against_the_top_on_the_structures_mesh": 0.0, "parting_C5–C6_Å": 1.97, "bonded": "C to 3 Mo (×5)"}, "after": {"eV_against_the_top_on_the_structures_mesh": -0.72, "parting_C5–C6_Å": 2.91, "bonded": "C to 3 Mo (×5)"}}, "at_the_top": {"bonds_to_the_slab_Å": {"C1–Mo(s)": [2.19, 2.28, 2.3], "C3–Mo(s)": [2.19, 2.22, 2.4], "C4–Mo(s)": [2.24, 2.33, 2.44], "C5–Mo(s)": [2.1, 2.2, 2.21], "C6–Mo(s)": [2.13, 2.16, 2.35]}, "own_bonds_Å": {"C1–H2": 1.1, "C1–C3": 1.43, "C3–C4": 1.42, "C4–C5": 1.39, "C6–H7": 1.1}, "bader_charge_e": -2.69, "bader_charges_e": {"C1": -0.59, "H2": 0.07, "C3": -0.48, "C4": -0.39, "C5": -0.6, "C6": -0.78, "H7": 0.08}, "work_function_eV": {"clean": 4.84, "with_it": 4.62}, "d_band_centre_of_the_bonded_atoms_when_clean_eV": -0.21, "largest_move_of_a_slab_atom_Å": 0.18, "wavenumbers_cm-1": "445i 276 286 301 348 360 390 442 466 493 507 551 698 705 818 866 970 1191 1361 2951 3004", "structure_Å": "C1 0.00 0.00 1.59; H2 -0.49 0.19 2.55; C3 1.07 -0.94 1.56; C4 1.16 -2.36 1.65; C5 2.16 -3.30 1.42; C6 4.07 -2.81 1.40; H7 4.20 -2.74 2.48; Mo(s) -0.42 -1.67 0.08; Mo(s) -1.24 0.97 0.06; Mo(s) 1.50 0.92 0.11; Mo(s) 2.56 -1.59 0.08; Mo(s) 0.63 -4.18 0.10; Mo(s) 3.37 -4.37 0.08; Mo(s) 5.20 -1.62 0.03"}}, "run_times": ["a search for a fragment's poses with the learned potential PET-MAD (71 atoms): 326 s on 16 vCPUs (AMD EPYC).", "a search for a step's saddles with the learned potential PET-MAD (71 atoms): 438 s on 16 vCPUs (AMD EPYC).", "rev-vdW-DF2 search for a saddle and its ends in our DFT code, with the learned potential PET-MAD choosing the steps (71 atoms): 388 s on 16 vCPUs (AMD EPYC).", "rev-vdW-DF2 relaxation of a slab in our DFT code (64 atoms): 29 s on 16 vCPUs (AMD EPYC).", "rev-vdW-DF2 single point on a slab in our DFT code, with a search for lower electronic states, 3 runs (64 to 71 atoms): 19 to 306 s each on 16 vCPUs (AMD EPYC).", "r²SCAN+rVV10 single point on a slab in our DFT code, with a search for lower electronic states, 2 runs (64 to 71 atoms): 123 to 201 s each on 16 vCPUs (AMD EPYC, Intel Xeon).", "optB88-vdW single point on a slab in our DFT code, with a search for lower electronic states, 2 runs (64 to 71 atoms): 37 to 102 s each on 16 vCPUs (AMD EPYC, Intel Xeon).", "RPBE single point on a slab in our DFT code, with a search for lower electronic states, 2 runs (64 to 71 atoms): 32 to 79 s each on 16 vCPUs (AMD EPYC, Intel Xeon).", "searches for saddles and their ends with a learned potential, and not DFT (71 atoms): 12 s on one shared H100.", "rev-vdW-DF2 force constants of an adsorbate by finite differences in our DFT code, 2 runs (71 atoms): 214 to 892 s each on 16 vCPUs (AMD EPYC, Intel Xeon)."]}